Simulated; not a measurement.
{"formula": "Y3Ag2Sn", "space_group": "Cmmm", "property": "Mössbauer parameters", "of": {"nucleus": "119Sn"}, "method": {"name": "r²SCAN", "program": "dft", "known_error": "In our tests its isomer shifts missed 27 measured ones by 0.12 mm/s on average, and its splittings were typically a quarter off, and too large for tin(II)."}, "notes": ["The parameters are for atoms at rest. Velocities are for the γ ray of 23.87 keV. The splitting has the sign of eQVzz, for the excited level's tabulated quadrupole moment Q of −132 mb (Stone, IAEA, INDC(NDS)-0833, 2021).", "The isomer shift is against CaSnO₃ or SnO₂, from the density at the nucleus by a straight line that is fitted to the measured shifts of 27 sites. How well it ranks similar crystals hasn't been tested.", "Spin–orbit coupling is left out, which can move the gradients at and beside Sn. In our tests it moved some heavy elements' by next to nothing, and Bi's in Bi₂Se₃ by over half."], "structure": {"cell": {"a": 5.11, "b": 15.55, "c": 3.761}, "sites": [["Y", "2a", 0, 0, 0], ["Y", "4i", 0, 0.33, 0], ["Ag", "4j", 0, 0.1722, 0.5], ["Sn", "2c", 0.5, 0, 0.5]], "relaxed_in": "r²SCAN", "starting_structure": "a calculated one from the Alexandria database"}, "values": {"sites": {"Sn": {"isomer_shift_mm_per_s": 1.9, "quadrupole_splitting_mm_per_s": 0.33, "Vzz_1e21_V_per_m2": -3.91, "asymmetry": 0.3, "Vzz_axis": "along a"}}}, "ground_state": {"method": "r²SCAN", "program": "dft", "energy_above_hull_meV_per_atom": 91, "magnetic_order": "none"}, "notes_on_the_results": {"notes": ["By Löwdin's projections, Sn's valence shell holds 1.38 s and 3.30 p electrons, of which the p orbital along the axis of Vzz holds 1.15 electrons, and the two across it 1.07 each on average. These counts move charge from anions to cations, so they compare only between sites with like neighbours, and to about 0.03 electron. In our tests an imbalance of under 0.2 electron followed the gradient poorly. In a few test crystals an s electron was worth about +3.6 mm/s of shift, and a p electron −0.4."]}, "run_times": {"this_property": ["r²SCAN single point with electric field gradients, 2 runs (6 atoms): 11 s (1,296 k-points) and 12 s (2,688 k-points) on 16 vCPUs (AMD EPYC).", "r²SCAN single point (6 atoms, 560 k-points): 35 s on 4 vCPUs (AMD EPYC).", "Together these used 8.5 vCPU-minutes."]}}